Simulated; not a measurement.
{"formula": "PrCd", "space_group": "Pm-3m", "property": "magnetic ground state among collinear orders", "method": {"name": "r²SCAN", "program": "our DFT code", "known_error": "On metals with no moment on V to Ni or in an f shell in our tests, it told rightly whether a magnet has a net moment or is an antiferromagnet in 4 of 7, gave moments to 7 of 18 that have no magnetic order, and made weak magnets' moments several times too large. Its competing phases and elements may have used one too. Put on one zero, their energies agreed within 0.13 meV per atom in nine of ten, but about one magnetic run in fifty ended in another state."}, "notes": ["The moments are spins alone, and a site's is that within a sphere whose radius is about 0.4 of its atom's shortest bond.", "The polarisation is averaged over about 0.1 eV.", "Pr is calculated as trivalent, with its 4f electrons held in the core, so their moment and levels are left out. Its PAW file is pslibrary's, regenerated with an added f projector that was set by agreement with VASP."], "caution": "Some of these results are doubtful; see the notes after them.", "values": {"magnetic_order_without_4f_moments": "ferromagnetic", "kind_of_order_is_decided_in_this_method": true, "net_moment_without_4f_moments_μB_per_formula_unit": 0.51, "magnetisation_without_4f_moments_T": 0.1, "site_moments_without_4f_moments_μB": {"Pr": 0.24}, "spin_polarisation_at_fermi_level_percent_without_4f_moments": 31, "list_of_orders": [{"order": "parallel spins", "energy_meV_per_magnetic_atom": 0}, {"order": "no moments", "energy_meV_per_magnetic_atom": 20}]}, "structure": {"cell": {"a": 3.871}, "sites": [["Pr", "1a", 0, 0, 0], ["Cd", "1b", 0.5, 0.5, 0.5]], "relaxed_in": "r²SCAN", "starting_structure": "a measured one from the Crystallography Open Database"}, "ground_state": {"method": "r²SCAN", "program": "our DFT code", "energy_above_hull_meV_per_atom": 0}, "notes_on_the_results": {"notes": ["By their coarse meshes of k-points, the list's energies can be several meV off.", "Its only moments lie outside the 4f shells of Pr. The real crystal's order would be set by the 4f moments, which are left out.", "DFT often gives a metal weak moments, outside its 4f shells, that the real one lacks, so this one's may not be real.", "This is the lowest state found from six collinear starts. The list's distances and energies, per Pr, are from rougher runs with fewer k-points, on the structure relaxed from parallel spins. With the two compared states relaxed and with the full k-points, the best other state lies 19.7 meV per Pr higher."]}}